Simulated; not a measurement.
{"subject": "Diffusion of Cl in place of Ni, with one Ni vacancy, along the coincidence interface of NiAl(110) with Ru(0001)", "series": ["Vacancies, alone or with a guest, diffusing along the coincidence interface of NiAl(110) with Ru(0001), in which the moving element changes", "Diffusion of Cl in place of Ni, with one Ni vacancy, along interfaces of NiAl (CsCl type), in which the liner or cap changes"], "method": "Plane-wave PAW r²SCAN, at a cutoff of 480 eV, with no spin–orbit coupling, zero-point energy, tunnelling or entropy. The periodic cell has 172 sites and one defect, 8.1 Å from its images. Its size is fixed, as are the atoms at its second interface, 14.3 Å away through the NiAl and 8.7 Å on the other side. The perfect crystal's cell has 128 sites, and meshes that are about as dense. A learned potential proposed the defect's forms and the hops between them, some of several atoms at once, from 4.5 Å into the NiAl, where heights are negative, to 1.0 Å beyond the interface. The guest wasn't tried on the sites of the Ru or inside that, where it may lie lower. An optimiser of ours then relaxed on r²SCAN's forces the forms that might be lowest, and the forms and saddles of the lowest routes, aiming at 0.03 eV/Å, on 4 k-points and with a Gaussian smearing of 0.25 eV. Those runs had no spin. It passed by those of the host's hops that the potential, corrected by the case's DFT results, put about 0.3 eV or more under their route's top. For some lesser hop it found only a path that stays under the route's top, and no saddle. Hops in which atoms pass from site to site in a ring round the cell, or that take an antisite about half its width from the rest of the defect, were left out. Each relaxed hop was traced from end to end, in steps that move no atom by more than about 1 Å, so a short one may have no points but its ends and its top. No frequencies were calculated. Each energy is a single point on 25 k-points, with a search for lower electronic states, extrapolated from a smearing of 0.15 eV. There the program solves a few k-points and interpolates to the rest, and the search's trials take a coarser mesh. The other methods are such single points on r²SCAN's deciding structures, on 25 k-points, scaled to their own volume of NiAl: PBEsol (390 eV, lengths × 0.9993) and RPBE (390 eV, lengths × 1.0186). Lengths, charges and moments are r²SCAN's. A route is a chain of hops that carries Cl on without end, at least partly along the named direction, and its migration barrier is its highest point over that defect's lowest form. A guest and its vacancy or extra atom travel together, within about half the cell's width, so routes on which they part are left out. Of the host's atoms only Ni was sent from site to site, so forms and routes with antisites weren't sought, though any that turned up count. They could raise or lower the barrier. Each migration barrier counts from the lowest state in its own cell, so where the interface binds the mover it can have a higher one than the crystal and still carry more.", "known_errors": "In random cases without a gap, a second search, twice as hard and on another potential, changed the easiest direction's value by 0.03 eV on average (2% of the mean value), and by over 0.1 eV in 4 of 32, and the other direction's by 0.02 eV on average (1% of the mean value), and by over 0.1 eV in 3 of 32. In tests, mostly of metals' grain boundaries, a new search in a cell of about twice the area changed the easiest direction's value by 0.15 eV on average (8% of the mean value), and by over 0.1 eV in 7 of 12, and the other direction's by 0.13 eV on average (6% of the mean value), and by over 0.1 eV in 3 of 11. One ordered boundary or interface at 0 K isn't a real one, which is more disordered and has many routes. ", "lab_check": "This sort missed its lab check, of activation energies along wires' interfaces. Differences between liners or caps were off by 0.39 eV, or 128% of their measured size. Real liners and caps are often amorphous, and ours are crystals.", "clean_interface": {"method": "r²SCAN", "surface_cells_of_wire_and_partner": [8, 15], "angle_between_their_shortest_lattice_vectors_deg": 30.0, "wire_strain_percent": 0, "partner_principal_strains_percent": [-0.2, -2.2], "wire_thickness_A": 14.3, "partner_thickness_A": 8.7, "wire_atoms_in_a_full_layer": 16, "wire_atoms_added_at_the_interface": 0, "wires_outer_layers": [{"atoms": 16, "spacing_from_the_partners_first_layer_A": 2.24}], "pairs_across_the_interface": {"Al-Ru": {"shortest_A": 2.43, "within_3.2_A": {"pairs_per_nm2": 25.9, "mean_A": 2.75}}, "Ni-Ru": {"shortest_A": 2.44, "within_3.24_A": {"pairs_per_nm2": 24.8, "mean_A": 2.77}}}, "work_of_separation_J_m2": 3.7, "work_of_parting_one_layer_within_the_wire_J_m2": 3.58, "found_by": "learned potentials' searches over translations and the number of the wire's formula units, with the lowest forms relaxed in r²SCAN. The orientation and termination were chosen, and the interface was kept sharp."}, "doubts": ["Some of these results are doubtful; see the notes after them."], "in_the_perfect_crystal": [{"defect": "Cl in place of Ni, with one Ni vacancy", "searched": {"PET-MAD": {"starts": 20, "forms": 4, "paths": 14}, "r²SCAN": {"forms": 2, "paths": 1}}, "forms": [{"form": "A", "Cl": {"neighbours_A": {"Al": [2.33, 2.33, 2.34, 2.34]}, "next_atom_beyond_those_A": 3.0, "Voronoi_volume_A3": 14.9, "from_the_nearest_Ni_site_A": 0.77, "Bader_charge_e": -1.24}, "emptiest_Ni_site_before_it_was_emptied": {"neighbours_A": {"Al": [2.48, 2.48, 2.48, 2.48, 2.48, 2.48, 2.48, 2.48], "Ni": [2.86, 2.86, 2.86, 2.86, 2.86, 2.86]}, "next_atom_beyond_those_A": 4.05, "Voronoi_volume_A3": 11.7}, "nearest_atom_to_that_site_now_A": 2.09, "Cl_to_that_A": 2.09, "over_the_lowest_form_eV": {"r²SCAN": 0.0}}, {"form": "B", "Cl": {"neighbours_A": {"Al": [2.41, 2.44, 2.58, 2.58, 2.61, 2.61, 2.78, 2.81], "Ni": [2.82, 2.83, 2.95, 3.0, 3.14, 3.15]}, "next_atom_beyond_those_A": 3.77, "Voronoi_volume_A3": 13.3, "from_the_nearest_Ni_site_A": 0.26, "Bader_charge_e": -1.2}, "emptiest_Ni_site_before_it_was_emptied": {"neighbours_A": {"Al": [2.48, 2.48, 2.48, 2.48, 2.48, 2.48, 2.48, 2.48], "Ni": [2.86, 2.86, 2.86, 2.86, 2.86, 2.86]}, "next_atom_beyond_those_A": 4.05, "Voronoi_volume_A3": 11.7}, "nearest_atom_to_that_site_now_A": 2.33, "Cl_to_that_A": 4.31, "over_the_lowest_form_eV": {"r²SCAN": 0.52}}], "main_hops": [{"hop": 1, "between_forms": ["A", "B"], "atoms_that_move_A": [["Ni", 2.96], ["Cl", 0.97]], "Cl_at_the_top": {"neighbours_A": {"Al": [2.29, 2.31]}, "next_atom_beyond_those_A": 2.54, "Voronoi_volume_A3": 13.9}, "top_over_its_two_ends_eV": {"r²SCAN": [3.03, 2.51]}, "top_over_the_lowest_form_eV": {"r²SCAN": 3.03}}], "lowest_route_in_any_direction": {"hops_in_a_repeat": 5, "repeat_A": 2.86, "highest_hop": 1, "migration_barrier_eV": {"r²SCAN": 3.03, "PBEsol": 2.79, "RPBE": 2.58}}}], "at_the_interface": [{"defect": "Cl in place of Ni, with one Ni vacancy", "searched": {"PET-MAD": {"starts": 156, "forms": 160, "paths": 424}, "r²SCAN": {"forms": 39, "paths": 21, "further_tops_looked_at": 3}}, "forms": [{"form": "A", "Cl": {"height_A": -0.69, "neighbours_A": {"Ru": [2.37, 2.47, 2.48], "Al": [2.49, 2.55, 2.55]}, "next_atom_beyond_those_A": 3.41, "Voronoi_volume_A3": 16.2, "from_the_nearest_Ni_site_A": 1.39, "Bader_charge_e": -0.88}, "emptiest_Ni_site_before_it_was_emptied": {"height_A": -1.31, "neighbours_A": {"Al": [2.36, 2.37, 2.53, 2.53, 2.55, 2.55], "Ru": [2.45], "Ni": [2.66, 2.69, 2.74, 2.74]}, "next_atom_beyond_those_A": 3.61, "Voronoi_volume_A3": 12.2}, "nearest_atom_to_that_site_now_A": 1.46, "Cl_to_that_A": 1.46, "over_the_lowest_form_eV": {"r²SCAN": 0.0}}, {"form": "B", "Cl": {"height_A": -0.66, "neighbours_A": {"Ru": [2.4, 2.4, 2.45], "Al": [2.54, 2.54, 2.54]}, "next_atom_beyond_those_A": 3.27, "Voronoi_volume_A3": 16.1, "from_the_nearest_Ni_site_A": 0.95, "Bader_charge_e": -0.87}, "emptiest_Ni_site_before_it_was_emptied": {"height_A": -1.12, "neighbours_A": {"Al": [2.4, 2.49, 2.49, 2.55, 2.55, 2.58], "Ni": [2.46, 2.84, 2.84], "Ru": [2.55, 2.78, 2.78]}, "next_atom_beyond_those_A": 3.25, "Voronoi_volume_A3": 12.3}, "nearest_atom_to_that_site_now_A": 1.73, "Cl_to_that_A": 1.73, "over_the_lowest_form_eV": {"r²SCAN": 0.08}}, {"form": "C", "Cl": {"height_A": -1.33, "neighbours_A": {"Al": [2.39, 2.43, 2.51, 2.58, 2.9], "Ru": [2.53], "Ni": [2.76, 2.92]}, "next_atom_beyond_those_A": 3.07, "Voronoi_volume_A3": 15.1, "from_the_nearest_Ni_site_A": 0.47, "Bader_charge_e": -1.07}, "emptiest_Ni_site_before_it_was_emptied": {"height_A": -3.12, "neighbours_A": {"Al": [2.47, 2.47, 2.48, 2.49, 2.49, 2.49, 2.5, 2.52], "Ni": [2.79, 2.85, 2.85, 2.87, 2.88, 2.9]}, "next_atom_beyond_those_A": 3.87, "Voronoi_volume_A3": 11.8}, "nearest_atom_to_that_site_now_A": 2.31, "Cl_to_that_A": 2.46, "over_the_lowest_form_eV": {"r²SCAN": 0.47}}, {"form": "D", "Cl": {"height_A": -1.09, "neighbours_A": {"Ru": [2.33], "Ni": [2.49, 2.91], "Al": [2.51, 2.6, 2.67, 2.72, 2.81, 2.84]}, "next_atom_beyond_those_A": 3.08, "Voronoi_volume_A3": 14.3, "from_the_nearest_Ni_site_A": 0.32, "Bader_charge_e": -0.91}, "emptiest_Ni_site_before_it_was_emptied": {"height_A": -3.11, "neighbours_A": {"Al": [2.47, 2.47, 2.48, 2.48, 2.5, 2.5, 2.51, 2.52], "Ni": [2.81, 2.85, 2.85, 2.87, 2.88, 2.9]}, "next_atom_beyond_those_A": 3.88, "Voronoi_volume_A3": 11.8}, "nearest_atom_to_that_site_now_A": 2.29, "Cl_to_that_A": 4.25, "over_the_lowest_form_eV": {"r²SCAN": 0.58}}, {"form": "E", "Cl": {"height_A": -1.09, "neighbours_A": {"Ru": [2.33], "Ni": [2.4, 2.94], "Al": [2.59, 2.61, 2.74, 2.75, 2.82, 2.83]}, "next_atom_beyond_those_A": 3.0, "Voronoi_volume_A3": 14.2, "from_the_nearest_Ni_site_A": 0.21, "Bader_charge_e": -0.86}, "emptiest_Ni_site_before_it_was_emptied": {"height_A": -1.11, "neighbours_A": {"Al": [2.41, 2.41, 2.43, 2.45, 2.45, 2.57], "Ru": [2.63, 2.63, 2.87], "Ni": [2.69, 2.85, 2.85]}, "next_atom_beyond_those_A": 3.25, "Voronoi_volume_A3": 12.1}, "nearest_atom_to_that_site_now_A": 2.04, "Cl_to_that_A": 4.05, "over_the_lowest_form_eV": {"r²SCAN": 0.64}}, {"form": "F", "Cl": {"height_A": -0.6, "neighbours_A": {"Ru": [2.32, 2.33, 2.39], "Ni": [2.34]}, "next_atom_beyond_those_A": 2.66, "Voronoi_volume_A3": 14.1, "from_the_nearest_Ni_site_A": 0.69, "Bader_charge_e": -0.74}, "emptiest_Ni_site_before_it_was_emptied": {"height_A": -1.11, "neighbours_A": {"Al": [2.4, 2.48, 2.48, 2.52, 2.52, 2.6], "Ni": [2.5, 2.84, 2.84], "Ru": [2.6, 2.71, 2.71]}, "next_atom_beyond_those_A": 3.33, "Voronoi_volume_A3": 12.2}, "nearest_atom_to_that_site_now_A": 1.7, "Cl_to_that_A": 4.13, "over_the_lowest_form_eV": {"r²SCAN": 1.28}}, {"form": "G", "Cl": {"height_A": -0.69, "neighbours_A": {"Ni": [2.26], "Ru": [2.34, 2.36]}, "next_atom_beyond_those_A": 2.62, "Voronoi_volume_A3": 14.5, "from_the_nearest_Ni_site_A": 0.65, "Bader_charge_e": -0.76}, "emptiest_Ni_site_before_it_was_emptied": {"height_A": -1.12, "neighbours_A": {"Al": [2.4, 2.49, 2.49, 2.55, 2.55, 2.58], "Ni": [2.46, 2.84, 2.84], "Ru": [2.55, 2.78, 2.78]}, "next_atom_beyond_those_A": 3.25, "Voronoi_volume_A3": 12.3}, "nearest_atom_to_that_site_now_A": 1.59, "Cl_to_that_A": 4.09, "host_atoms_well_off_their_sites": 1, "over_the_lowest_form_eV": {"r²SCAN": 1.47}}], "main_hops": [{"hop": 1, "between_forms": ["A", "D"], "atoms_that_move_A": [["Ni", 2.86], ["Cl", 1.59]], "Cl_at_the_top": {"height_A": -0.7, "neighbours_A": {"Ni": [2.14], "Ru": [2.34, 2.42, 2.66], "Al": [2.41, 2.67]}, "next_atom_beyond_those_A": 2.96, "Voronoi_volume_A3": 14.7, "Bader_charge_e": -0.78}, "top_over_its_two_ends_eV": {"r²SCAN": [2.58, 2.0]}, "top_over_the_lowest_form_eV": {"r²SCAN": 2.58}}, {"hop": 2, "between_forms": ["C", "E"], "atoms_that_move_A": [["Ni", 2.87]], "Ni_at_the_top": {"height_A": -2.35, "neighbours_A": {"Al": [2.15, 2.24, 2.28, 2.33]}, "next_atom_beyond_those_A": 2.75, "Voronoi_volume_A3": 14.5}, "top_over_its_two_ends_eV": {"r²SCAN": [2.59, 2.41]}, "top_over_the_lowest_form_eV": {"r²SCAN": 3.05}}, {"hop": 3, "between_forms": ["F", "G"], "atoms_that_move_A": [["Cl", 4.33], ["Al", 1.31], ["Al", 1.23]], "Cl_at_the_top": {"height_A": -1.4, "neighbours_A": {"Ni": [2.12], "Al": [2.14, 2.16]}, "next_atom_beyond_those_A": 2.84, "Voronoi_volume_A3": 16.4, "Bader_charge_e": -0.98}, "top_over_its_two_ends_eV": {"r²SCAN": [1.77, 1.58]}, "top_over_the_lowest_form_eV": {"r²SCAN": 3.05}}], "lowest_route_along_[001]": {"highest_hop": 3, "migration_barrier_eV": {"r²SCAN": 3.05, "PBEsol": 3.17, "RPBE": 2.67}}, "lowest_route_along_[1-10]": {"hops_in_a_repeat": 14, "repeat_A": {"[001]": 0.0, "[1-10]": 8.1}, "highest_hop": 1, "migration_barrier_eV": {"r²SCAN": 2.58, "PBEsol": 2.43, "RPBE": 2.22}}}], "result": {"in the perfect crystal": {"migration_barrier_eV": {"r²SCAN": 3.03, "PBEsol": 2.79, "RPBE": 2.58}}, "along [001]": {"migration_barrier_eV": {"r²SCAN": 3.05, "PBEsol": 3.17, "RPBE": 2.67}}, "along [1-10]": {"migration_barrier_eV": {"r²SCAN": 2.58, "PBEsol": 2.43, "RPBE": 2.22}}, "segregation_energy_eV_negative_if_bound": {"r²SCAN": -1.7, "PBEsol": -1.58, "RPBE": -1.42}, "easiest_top_over_the_lowest_state_in_the_perfect_crystal_eV": {"r²SCAN": 0.89, "PBEsol": 0.84, "RPBE": 0.8}, "easiest_direction_less_the_perfect_crystal_eV": {"r²SCAN": -0.45, "PBEsol": -0.37, "RPBE": -0.36}, "agreement": "The methods agree on the sign. In r²SCAN, PBEsol and RPBE the migration barrier is lower along the interface. They span 0.09 eV, or 20% of the largest.", "with_the_segregation_energy_counted": {"about": "That difference plus the segregation energy is the change in the activation energy of the flux that this defect carries, while it's dilute and in equilibrium with the perfect crystal. A strongly bound one soon fills its sites, and then gains less. Another defect may carry more.", "easiest_direction_less_the_perfect_crystal_eV": {"r²SCAN": -2.14, "PBEsol": -1.95, "RPBE": -1.78}, "agreement": "The methods agree on the sign. In r²SCAN, PBEsol and RPBE that flux has a lower activation energy along the interface. They span 0.36 eV, or 17% of the largest."}, "log10_rates": {"about": "The common logarithm of (kT/h) exp(−E/kT), per second, with that migration barrier as E. The prefactor is assumed, and entropies and correlation are left out, so it may be off by a few powers of ten. It's for a defect that is already there.", "at_100_C": {"easiest direction": {"r²SCAN": -22.0, "PBEsol": -19.9, "RPBE": -17.1, "spread": 4.9}, "perfect crystal": {"r²SCAN": -28.0, "PBEsol": -24.8, "RPBE": -22.0, "spread": 6.0}}, "at_400_C": {"easiest direction": {"r²SCAN": -6.2, "PBEsol": -5.0, "RPBE": -3.5, "spread": 2.7}, "perfect crystal": {"r²SCAN": -9.5, "PBEsol": -7.7, "RPBE": -6.2, "spread": 3.3}}}}, "structures": {"of": "Cl in place of Ni, with one Ni vacancy, at the interface, relaxed in r²SCAN", "cell_A": [[0.0, 8.0993, 0.0], [-11.4542, -4.0497, 0.0], [-1.27, 0.0, 22.9982]], "interface_at_z_A": 11.5, "symbols": "Al Al Al Al Al Al Al Al Ru Ru Ru Ru Ru Ru Ru Ru Ru Ru Ru Ru Ru Ru Ru Ni Ni Ni Ni Ni Ni Ni Ni Al Al Al Al Al Al Al Al Al Al Al Al Al Al Al Al Al Al Al Al Al Al Al Al Al Al Al Al Al Al Al Al Al Al Al Al Al Al Al Al Al Al Al Al Al Al Al Al Ru Ru Ru Ru Ru Ru Ru Ru Ru Ru Ru Ru Ru Ru Ru Ru Ru Ru Ru Ru Ru Ru Ru Ru Ru Ru Ru Ru Ru Ru Ru Ru Ru Ru Ru Ru Ru Ru Ru Ru Ru Ru Ru Ru Ru Ni Ni Ni Ni Ni Ni Ni Ni Ni Ni Ni Ni Ni Ni Ni Ni Ni Ni Ni Ni Ni Ni Ni Ni Ni Ni Ni Ni Ni Ni Ni Ni Ni Ni Ni Ni Ni Ni Ni Ni Ni Ni Ni Ni Ni Ni Cl", "lowest_form_A": [[2.85, -2.01, 21.18], [2.85, -6.09, 21.18], [5.68, -2.18, 21.18], [5.68, 2.18, 21.18], [8.58, -1.8, 21.19], [8.58, 1.8, 21.19], [0.02, -6.21, 21.17], [0.02, -1.89, 21.17], [-0.58, 0.0, 19.01], [8.52, -2.78, 18.96], [1.63, -6.74, 18.97], [-0.68, -5.37, 18.95], [8.53, 0.0, 19.09], [3.96, -5.38, 18.97], [1.66, -4.05, 18.96], [-0.68, -2.73, 18.95], [8.52, 2.78, 18.96], [6.16, -4.05, 19.04], [3.96, -2.72, 18.97], [1.63, -1.36, 18.97], [6.27, -1.28, 18.96], [3.89, 0.0, 18.99], [6.27, 1.28, 18.96], [1.39, -4.05, 21.4], [1.53, 0.0, 21.22], [4.17, -4.05, 21.22], [4.36, 0.0, 21.38], [7.34, -4.05, 21.25], [6.9, 0.0, 21.21], [9.78, -4.05, 21.24], [10.26, 0.0, 21.19], [4.14, 0.0, 0.26], [4.13, -4.05, 0.27], [7.01, 0.0, 0.31], [7.02, -4.05, 0.21], [9.86, 0.0, 0.22], [9.85, -4.05, 0.3], [1.25, -4.05, 0.3], [1.24, 0.0, 0.2], [4.14, -6.08, 2.27], [4.14, -2.02, 2.27], [7.01, 2.03, 2.27], [7.0, -2.03, 2.27], [9.86, 2.02, 2.26], [9.86, -2.02, 2.26], [1.27, -2.02, 2.26], [1.27, -6.08, 2.26], [4.15, -4.05, 4.28], [4.14, 0.0, 4.31], [7.0, -4.05, 4.29], [7.0, 0.0, 4.31], [9.87, -4.05, 4.28], [9.87, 0.0, 4.29], [1.3, 0.0, 4.29], [1.27, -4.05, 4.28], [4.15, -2.02, 6.33], [4.15, -6.08, 6.33], [7.02, -2.03, 6.32], [7.02, 2.03, 6.32], [9.88, -2.02, 6.32], [9.88, 2.02, 6.32], [1.28, -6.08, 6.32], [1.28, -2.02, 6.32], [4.2, 0.0, 8.39], [4.09, -4.05, 8.3], [7.05, -0.0, 8.33], [7.04, -4.05, 8.3], [9.87, 0.0, 8.34], [9.92, -4.05, 8.27], [1.27, -4.05, 8.27], [1.27, 0.0, 8.35], [4.14, -6.09, 10.42], [4.14, -2.01, 10.42], [7.06, 2.51, 10.45], [7.06, -2.51, 10.45], [9.85, 1.74, 10.41], [9.85, -1.74, 10.41], [1.32, -1.89, 10.4], [1.31, -6.2, 10.4], [0.96, 0.0, 12.56], [10.08, -2.77, 12.63], [3.17, 1.32, 12.63], [0.87, -5.32, 12.64], [10.06, 0.0, 12.56], [5.49, -5.39, 12.61], [3.26, -4.05, 12.59], [0.87, -2.77, 12.64], [10.08, 2.77, 12.63], [7.75, -4.04, 12.64], [5.48, -2.7, 12.61], [3.17, -1.31, 12.63], [7.81, -1.38, 12.63], [5.45, 0.0, 12.72], [7.81, 1.38, 12.64], [-0.61, 0.0, 14.77], [8.52, -2.7, 14.72], [1.64, -6.74, 14.74], [-0.65, -5.4, 14.72], [8.52, 0.0, 14.77], [3.94, -5.4, 14.74], [1.68, -4.05, 14.72], [-0.65, -2.7, 14.72], [8.53, 2.7, 14.72], [6.22, -4.05, 14.75], [3.95, -2.7, 14.74], [1.64, -1.36, 14.74], [6.24, -1.35, 14.75], [3.92, 0.0, 14.73], [6.24, 1.35, 14.75], [0.91, 0.0, 16.84], [10.07, -2.71, 16.88], [3.18, 1.35, 16.87], [0.89, -5.39, 16.87], [10.06, 0.0, 16.82], [5.48, -5.4, 16.87], [3.2, -4.05, 16.88], [0.89, -2.71, 16.88], [10.07, 2.71, 16.88], [7.75, -4.05, 16.85], [5.49, -2.7, 16.87], [3.18, -1.35, 16.87], [7.78, -1.35, 16.89], [5.45, 0.0, 16.89], [7.79, 1.35, 16.88], [2.69, -2.0, 0.23], [2.69, -6.1, 0.23], [5.57, -2.04, 0.24], [5.57, -6.06, 0.24], [8.43, -2.02, 0.21], [8.43, 2.02, 0.21], [11.28, -2.01, 0.2], [11.28, 2.01, 0.2], [2.7, 0.0, 2.25], [2.7, -4.05, 2.28], [5.57, 0.0, 2.29], [5.58, -4.05, 2.25], [8.44, 0.0, 2.28], [8.42, -4.05, 2.28], [11.28, 0.0, 2.27], [11.3, -4.05, 2.27], [2.71, -6.07, 4.29], [2.71, -2.03, 4.29], [5.57, 2.03, 4.3], [5.57, -2.03, 4.3], [8.44, 2.03, 4.3], [8.44, -2.03, 4.3], [-0.15, -2.02, 4.29], [-0.15, -6.08, 4.29], [2.71, -4.05, 6.28], [2.72, 0.0, 6.34], [5.57, -4.05, 6.32], [5.58, -0.0, 6.36], [8.46, -4.05, 6.31], [8.45, 0.0, 6.31], [-0.13, -0.0, 6.29], [-0.15, -4.05, 6.3], [2.73, -1.98, 8.36], [2.73, -6.12, 8.36], [5.62, -2.08, 8.37], [5.62, 2.08, 8.37], [8.45, -2.05, 8.37], [8.45, 2.05, 8.37], [-0.16, -6.06, 8.38], [-0.16, -2.04, 8.38], [2.75, 0.0, 10.36], [2.58, -4.05, 10.25], [5.27, -4.05, 10.33], [8.89, -4.05, 10.39], [0.07, -4.05, 10.37], [-0.2, 0.0, 10.33], [6.86, 0.0, 10.81]], "top_of_the_easiest_route_A": [[2.85, -2.01, 21.18], [2.85, -6.09, 21.18], [5.68, -2.18, 21.18], [5.68, 2.18, 21.18], [8.58, -1.8, 21.19], [8.58, 1.8, 21.19], [0.02, -6.21, 21.17], [0.02, -1.89, 21.17], [-0.58, 0.0, 19.01], [8.52, -2.78, 18.96], [1.63, -6.74, 18.97], [-0.68, -5.37, 18.95], [8.53, 0.0, 19.09], [3.96, -5.38, 18.97], [1.66, -4.05, 18.96], [-0.68, -2.73, 18.95], [8.52, 2.78, 18.96], [6.16, -4.05, 19.04], [3.96, -2.72, 18.97], [1.63, -1.36, 18.97], [6.27, -1.28, 18.96], [3.89, 0.0, 18.99], [6.27, 1.28, 18.96], [1.39, -4.05, 21.4], [1.53, 0.0, 21.22], [4.17, -4.05, 21.22], [4.36, 0.0, 21.38], [7.34, -4.05, 21.25], [6.9, 0.0, 21.21], [9.78, -4.05, 21.24], [10.26, 0.0, 21.19], [4.15, 0.02, 0.25], [4.14, -4.03, 0.27], [7.02, 0.03, 0.3], [7.02, -4.03, 0.21], [9.86, 0.02, 0.21], [9.86, -4.02, 0.3], [1.26, -4.02, 0.29], [1.25, 0.02, 0.19], [4.15, -6.03, 2.25], [4.15, -1.98, 2.27], [7.02, 2.08, 2.26], [7.02, -1.98, 2.27], [9.88, 2.07, 2.25], [9.88, -1.98, 2.25], [1.28, -1.97, 2.25], [1.28, -6.03, 2.25], [4.18, -3.97, 4.28], [4.15, 0.07, 4.27], [7.02, -3.97, 4.28], [7.02, 0.08, 4.26], [9.91, -3.98, 4.26], [9.91, 0.07, 4.26], [1.31, 0.07, 4.28], [1.29, -3.98, 4.28], [4.18, -1.94, 6.32], [4.18, -5.98, 6.29], [7.08, -1.92, 6.34], [7.04, 2.14, 6.29], [9.9, -1.94, 6.32], [9.92, 2.11, 6.32], [1.33, -6.0, 6.28], [1.3, -1.94, 6.32], [4.23, 0.07, 8.36], [4.12, -3.96, 8.26], [7.02, 0.2, 8.14], [7.14, -3.9, 8.3], [9.88, 0.0, 8.33], [9.94, -3.91, 8.28], [1.31, -3.96, 8.25], [1.32, 0.04, 8.33], [4.16, -6.1, 10.41], [4.19, -1.96, 10.42], [7.05, 2.58, 10.43], [6.99, -2.74, 10.64], [9.89, 1.73, 10.41], [10.16, -1.84, 10.42], [1.36, -1.88, 10.4], [1.42, -6.16, 10.39], [0.94, -0.01, 12.57], [10.05, -2.8, 12.66], [3.15, 1.31, 12.63], [0.85, -5.34, 12.63], [10.04, -0.01, 12.53], [5.47, -5.39, 12.62], [3.24, -4.06, 12.58], [0.86, -2.78, 12.64], [10.06, 2.75, 12.65], [7.76, -4.08, 12.69], [5.45, -2.72, 12.64], [3.15, -1.33, 12.63], [7.81, -1.39, 12.64], [5.44, -0.02, 12.72], [7.78, 1.36, 12.66], [-0.62, -0.01, 14.77], [8.51, -2.7, 14.74], [1.63, -6.75, 14.74], [-0.66, -5.41, 14.73], [8.52, -0.01, 14.77], [3.93, -5.41, 14.74], [1.67, -4.06, 14.72], [-0.66, -2.72, 14.72], [8.52, 2.68, 14.76], [6.21, -4.06, 14.76], [3.93, -2.71, 14.75], [1.63, -1.37, 14.74], [6.23, -1.35, 14.75], [3.91, -0.01, 14.74], [6.23, 1.34, 14.76], [0.91, -0.0, 16.84], [10.06, -2.71, 16.88], [3.18, 1.35, 16.87], [0.89, -5.39, 16.88], [10.05, -0.0, 16.82], [5.48, -5.41, 16.87], [3.19, -4.06, 16.88], [0.89, -2.72, 16.88], [10.07, 2.7, 16.88], [7.74, -4.05, 16.85], [5.48, -2.7, 16.87], [3.18, -1.36, 16.87], [7.78, -1.35, 16.89], [5.45, -0.01, 16.89], [7.78, 1.34, 16.89], [2.7, -1.98, 0.23], [2.7, -6.08, 0.22], [5.58, -2.02, 0.24], [5.58, -6.03, 0.23], [8.43, -2.0, 0.2], [8.44, 2.04, 0.2], [11.3, -1.99, 0.2], [11.29, 2.04, 0.2], [2.71, 0.05, 2.24], [2.72, -4.0, 2.27], [5.58, 0.05, 2.27], [5.6, -4.0, 2.25], [8.46, 0.05, 2.27], [8.44, -4.01, 2.28], [11.3, 0.05, 2.25], [11.32, -4.0, 2.26], [2.74, -5.99, 4.27], [2.72, -1.96, 4.28], [5.59, 2.1, 4.27], [5.6, -1.95, 4.3], [8.47, 2.12, 4.29], [8.46, -1.96, 4.31], [-0.12, -1.95, 4.29], [-0.13, -6.0, 4.27], [2.73, -3.95, 6.26], [2.75, 0.08, 6.32], [5.64, -3.93, 6.32], [5.59, 0.09, 6.27], [8.5, -3.98, 6.27], [8.49, 0.12, 6.21], [-0.12, 0.1, 6.3], [-0.15, -3.98, 6.31], [2.78, -1.91, 8.35], [2.77, -6.04, 8.33], [5.66, -1.99, 8.39], [5.62, 2.21, 8.33], [8.13, -1.03, 9.72], [8.49, 2.18, 8.38], [-0.02, -6.0, 8.32], [-0.16, -1.99, 8.38], [2.77, 0.01, 10.35], [2.64, -4.0, 10.2], [5.18, -4.06, 10.33], [8.94, -4.09, 10.42], [0.16, -4.01, 10.37], [-0.13, 0.02, 10.3], [6.75, 0.21, 10.8]]}, "notes_on_the_results": {"doubts": ["For Cl in place of Ni, with one Ni vacancy, at the interface: its route along [001] passes a form with an atom on another element's site, and such routes weren't sought systematically.", "For Cl in place of Ni, with one Ni vacancy, at the interface: its route along [1-10] passes a form with an atom on another element's site, and such routes weren't sought systematically.", "For Cl in place of Ni, with one Ni vacancy, at the interface: its highest hop along [001] moves 3 atoms at once, by 6.9 Å in all, in a cell only 8.1 Å wide, so its barrier may depend on that width.", "At the interface a lone Ni vacancy's lowest route passes through antisites in r²SCAN. Those weren't sought systematically beside the guest, so the guest's barrier may be too high, and its values don't compare with that vacancy's."]}, "run_times": ["search for forms and paths on the learned potential PET-MAD (171 atoms): 4,002 s on 16 vCPUs (Intel Xeon).", "r²SCAN relaxations of forms, paths and saddles in the DFT code, 13 runs (171 atoms): 23 to 279 s each on one H100.", "force constants on the learned potential PET-MAD, from which DFT's optimiser starts, 11 runs (171 atoms): 80 to 481 s each on 8 vCPUs (AMD EPYC, Intel Xeon).", "search for forms and paths on the learned potential PET-MAD, 9 runs (127 to 171 atoms): 4 to 1,077 s each on 8 vCPUs (AMD EPYC, Intel Xeon).", "r²SCAN single point, with a search for lower electronic states, in the DFT code, 13 runs (127 to 171 atoms): 33 to 84 s each on one H100.", "PBEsol stresses of the perfect crystal, for its lattice, in the DFT code (2 atoms): 5 s on 16 vCPUs (AMD EPYC).", "PBEsol single point, with a search for lower electronic states, in the DFT code, 5 runs (171 to 172 atoms): 27 to 33 s each on one H100.", "RPBE stresses of the perfect crystal, for its lattice, in the DFT code (2 atoms): 7 s on 16 vCPUs (AMD EPYC).", "RPBE single point, with a search for lower electronic states, in the DFT code, 5 runs (171 to 172 atoms): 28 to 31 s each on one H100.", "r²SCAN single point, with a search for lower electronic states, in the DFT code, 2 runs (128 to 172 atoms): 32 to 59 s each on one H200.", "r²SCAN relaxations of forms, paths and saddles in the DFT code, 3 runs (127 atoms): 383 to 468 s each on 8 vCPUs (AMD EPYC).", "PBEsol single point, with a search for lower electronic states, in the DFT code, 2 runs (127 atoms): 138 to 267 s each on 16 vCPUs (AMD EPYC, Intel Xeon).", "RPBE single point, with a search for lower electronic states, in the DFT code, 2 runs (127 atoms): 76 to 86 s each on 16 vCPUs (AMD EPYC).", "PBEsol single point, with a search for lower electronic states, in the DFT code (128 atoms): 17 s on one H200.", "RPBE single point, with a search for lower electronic states, in the DFT code (128 atoms): 20 s on one H200."]}